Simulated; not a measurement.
{"formula": "ZrTiCSb", "space_group": "P-3m1", "property": "Mössbauer parameters", "of": {"nucleus": "121Sb"}, "method": {"name": "r²SCAN", "program": "dft", "known_error": "In our tests its isomer shifts missed 16 measured ones by 0.5 mm/s on average, and its quadrupole couplings missed 83 measured ones of various elements, three of them Sb's, by 10% in the median."}, "notes": ["The parameters are for atoms at rest. Velocities are for the γ ray of 37.13 keV. The coupling is eQVzz, for the ground level's tabulated quadrupole moment Q of −543 mb (Stone, IAEA, INDC(NDS)-0833, 2021).", "The isomer shift is against InSb, from the density at the nucleus by a straight line that is fitted to the measured shifts of 16 sites. In our tests that line put InSb itself at +0.47 mm/s, and not at zero. How well it ranks similar crystals hasn't been tested.", "Spin–orbit coupling is left out, which can move the gradients at and beside Sb. In our tests it moved some heavy elements' by next to nothing, and Bi's in Bi₂Se₃ by over half."], "values": {"sites": {"Sb": {"isomer_shift_mm_per_s": 0.06, "quadrupole_coupling_mm_per_s": 10.52, "Vzz_1e21_V_per_m2": -24.0, "asymmetry": 0, "Vzz_axis": "along c"}}}, "structure": {"cell": {"a": 3.349, "c": 13.555}, "sites": [["Zr", "2d", "1/3", "2/3", 0.0924], ["Ti", "2d", "1/3", "2/3", 0.4218], ["C", "1a", 0, 0, 0], ["C", "1b", 0, 0, 0.5], ["Sb", "2d", "1/3", "2/3", 0.7353]], "relaxed_in": "r²SCAN", "starting_structure": "a calculated one from the Open Quantum Materials Database"}, "ground_state": {"method": "r²SCAN", "program": "dft", "energy_above_hull_meV_per_atom": 85, "magnetic_order": "none"}, "notes_on_the_results": {"notes": ["By Löwdin's projections, Sb's valence shell holds 1.62 s and 3.60 p electrons, of which the p orbital along the axis of Vzz holds 1.36 electrons, and the two across it 1.12 each on average. These counts move charge from anions to cations, so they compare only between sites with like neighbours, and to about 0.03 electron. In our tests such counts followed large changes of a gradient, but not always those of about 10%. In a few test crystals an s electron was worth about −19 mm/s of shift, and a p electron +1."]}, "run_times": {"this_property": ["r²SCAN single point with electric field gradients, 2 runs (8 atoms): 10 s (1,805 k-points) and 12 s (3,042 k-points) on 16 vCPUs (AMD EPYC).", "r²SCAN single point (8 atoms, 900 k-points): 21 s on 4 vCPUs (AMD EPYC).", "Together these used 7.3 vCPU-minutes."]}}